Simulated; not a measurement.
{"formula": "Cs2Te3", "space_group": "Cmc2_1", "property": "Seebeck coefficient against doping and temperature", "of": {"carriers": "holes"}, "method": {"name": "Boltzmann equation at a constant relaxation time, on HSE06's bands with spin–orbit coupling, as our own script fitted them to its levels and r²SCAN's", "program": "The DFT code and BoltzTraP2 26.3.1", "known_error": "In our tests on 16 doped crystals with gaps under 1 eV in r²SCAN, it missed 66 measured coefficients by 20 μV/K in the median, and nine in ten by under 70. Our checks add no k-points between the lines that a note describes, so a value can occasionally be off by several times what they show, above all where many bands cross near an edge, as in a supercell."}, "notes": ["Each mass is that of one parabolic band with as many holes and the same conductivity or Seebeck coefficient. Those are of the holes alone, and count the undoped crystal's own among them.", "While one sign of carrier conducts, the coefficient depends on how the relaxation time changes with energy, and not on its length. The second set of values has scattering in proportion to the density of states, which in doped crystals missed measurements by more, nearly always falling short, and sometimes had the wrong sign.", "The highest power factor is sought among the dopings of 10¹⁷ to 10²¹ per cm³ that give the coefficient the carriers' own sign, and leave the Fermi level within 0.5 eV of the gap.", "Doping only moves the Fermi level in the static crystal's bands, which is crude at 10²¹ per cm³. Phonon drag and polarons are left out, and whether the crystal can be so doped or so heated isn't calculated.", "The remaining notes are on the crystal's structure and ground state.", "Without spin–orbit coupling, a narrow gap in r²SCAN+rVV10 of a compound of Sb, Te, Hg or Tl can be too wide as well as too narrow."], "caution": "Some of these results are doubtful; see the notes after them.", "values": {"net_doping_per_cm3": [1e+18, 1e+19, 1e+20, 1e+21], "seebeck_coefficient_microvolt_per_K": {"300 K": [670, 472, 274, 82], "600 K": [724, 526, 328, 129], "900 K": [149, 543, 356, 157]}, "seebeck_coefficient_with_scattering_by_density_of_states_microvolt_per_K": {"300 K": [624, 426, 234, 69], "600 K": [699, 506, 309, 119], "900 K": [-576, 414, 345, 151]}, "seebeck_coefficient_by_axis_microvolt_per_K": {"a": {"300 K": [673, 474, 277, 83], "600 K": [726, 528, 329, 131], "900 K": [117, 546, 360, 162]}, "b": {"300 K": [664, 466, 268, 64], "600 K": [708, 510, 311, 107], "900 K": [null, 532, 337, 135]}, "c": {"300 K": [667, 469, 272, 83], "600 K": [723, 525, 327, 129], "900 K": [174, 540, 352, 151]}}, "conductivity_over_relaxation_time_1e18_per_ohm_m_s": {"300 K": [0.017, 0.17, 1.6, 12], "600 K": [0.011, 0.11, 1.1, 9.0], "900 K": [0.015, 0.085, 0.83, 7.1]}, "conductivity_over_relaxation_time_by_axis_1e18_per_ohm_m_s": {"a": {"300 K": [0.028, 0.27, 2.7, 21], "600 K": [0.019, 0.19, 1.8, 15], "900 K": [0.027, 0.14, 1.4, 12]}, "b": {"300 K": [0.0026, 0.026, 0.25, 1.8], "600 K": [0.0016, 0.016, 0.16, 1.2], "900 K": [null, 0.011, 0.11, 0.87]}, "c": {"300 K": [0.02, 0.2, 1.9, 14], "600 K": [0.013, 0.13, 1.3, 11], "900 K": [0.017, 0.099, 0.97, 8.3]}}, "undoped_seebeck_coefficient_microvolt_per_K": {"600 K": -678, "900 K": -499}, "undoped_seebeck_coefficient_with_scattering_by_density_of_states_microvolt_per_K": {"600 K": -911, "900 K": -617}, "undoped_seebeck_coefficient_by_axis_microvolt_per_K": {"a": {"600 K": -706, "900 K": -512}, "b": {"600 K": null, "900 K": null}, "c": {"600 K": -650, "900 K": -492}}, "undoped_conductivity_over_relaxation_time_1e18_per_ohm_m_s": {"600 K": 0.00043, "900 K": 0.023}, "undoped_conductivity_over_relaxation_time_by_axis_1e18_per_ohm_m_s": {"a": {"600 K": 0.0008, "900 K": 0.042}, "b": {"600 K": null, "900 K": null}, "c": {"600 K": 0.00046, "900 K": 0.025}}, "undoped_carriers_of_each_sign_per_cm3": {"600 K": 5500000000000000.0, "900 K": 3.2e+17}, "fermi_level_below_the_valence_band_top_eV": {"300 K": [-0.14, -0.08, -0.02, 0.06], "600 K": [-0.34, -0.22, -0.1, 0.04], "900 K": [-0.55, -0.38, -0.2, 0.0]}, "conductivity_mass_in_electron_masses": {"300 K": [1.7, 1.7, 1.7, 2.3], "600 K": [2.5, 2.5, 2.6, 3.1], "900 K": [3.3, 3.4, 3.4, 4.0]}, "seebeck_mass_in_electron_masses": {"300 K": [3.9, 3.9, 3.9, 2.9], "600 K": [3.0, 3.0, 2.9, 2.5], "900 K": [2.5, 2.5, 2.5, 2.2]}, "highest_power_factor_over_relaxation_time_1e10_W_per_m_K2_s": {"300 K": 15, "600 K": 18, "900 K": 19}, "doping_at_that_power_factor_per_cm3": {"300 K": 3e+20, "600 K": 5e+20, "900 K": 7e+20}, "seebeck_coefficient_at_that_power_factor_microvolt_per_K": {"300 K": 187, "600 K": 192, "900 K": 194}, "gap_of_these_bands_eV": 1.08}, "structure": {"cell": {"a": 8.581, "b": 12.132, "c": 8.567}, "sites": [["Cs", "4a", 0, 0.0802, 0], ["Cs", "4a", 0, 0.4095, 0.2168], ["Te", "4a", 0, 0.2808, 0.6539], ["Te", "8b", 0.2495, 0.3326, 0.8516]], "relaxed_in": "r²SCAN+rVV10", "starting_structure": "a calculated one from the Materials Project"}, "ground_state": {"method": "r²SCAN+rVV10", "program": "dft", "energy_above_hull_meV_per_atom": 0, "magnetic_order": "none"}, "notes_on_the_results": {"notes": ["The bands are r²SCAN's, corrected by a fit to HSE06's own levels at 35 k-points. Near the edges the fit misses a point that is left out of it by about 6 meV, on average.", "The bands have a gap of 1.08 eV, against a gap of 0.74 eV in r²SCAN with spin–orbit coupling.", "Within 0.3 eV of their top, the valence bands have maxima at a point near k = (0.05, 0.02, 0.29) (2 valleys) and at a point near k = (0.63, 0.03, 0) (2 valleys, in one spin–orbit branch, 0.05 eV lower). Here k is in the reciprocal axes of the conventional cell. Valleys with a barrier of under 15 meV between them count as one. Where the coupling parts the spins, a valley that is named for a point may lie beside it. Where two bands cross, the interpolation can make the crossing look like a valley.", "The sums count the calculated bands' states within 1.2 eV of the band edges, with BoltzTraP2's limit on the Fermi function's argument (fd._FD_XMAX) set to 60. For the second set, our script finds the mean squared velocity at each energy in bins of 0.005 meV, on up to eight randomly shifted k-meshes.", "BoltzTraP2 interpolated the bands from 513 k-points that symmetry leaves distinct, and misses further points near the edges by about 1 meV. The crystal's lattice planes lie up to 8.6 Å apart, so each k-point near a band edge was put on a line of 12 across the zone, at right angles to those planes. As a check, the sums were repeated with lines of half as many, and with a Fourier series that is smoother from one line to the next, each time with other random shifts. That changes the given tables of Seebeck coefficients and conductivities by 5% or less, with a coefficient's size taken as at least 86 μV/K and at most 500. Any that it changes by over 5%, or doesn't give, is null, as is an axis's coefficient wherever its conductivity is. So is any mass or power factor that rests on one, or itself changes by over 10%, or whose best doping isn't settled.", "The undoped crystal's own electrons and holes change the coefficient by 10 μV/K or more up to 10¹⁹ per cm³ at 900 K, and the second set's often at heavier doping and lower temperature too. Those values hang on the gap, and on giving electrons and holes the same relaxation time.", "The undoped values hang on the gap, and the coefficient above all on the assumption that electrons and holes have the same relaxation time. At 600 K they hold only for a perfect crystal, since a real one's defects can outnumber so few carriers. At 300 K so few carriers cross the gap that they aren't given.", "The values without an axis are for grains of all orientations side by side. It can conduct under 5% as well along b as it does at best, so the coefficient there is of little use, and a few carriers of the other sign can set it."]}, "run_times": {"this_property": ["r²SCAN single point, 2 runs (10 atoms): 14 s (3×3×3 k-mesh) and 29 s (90 k-points) on 4 vCPUs (AMD EPYC).", "r²SCAN single point with band energies (10 atoms, 60 k-points, bands at 78 k-points): 23 s on 16 vCPUs (AMD EPYC).", "r²SCAN single point with band energies (10 atoms, 60 k-points, bands at 17 k-points): 37 s on 4 vCPUs (AMD EPYC).", "r²SCAN+SOC single point with band energies, 11 runs (10 atoms, 48 k-points): from 15 s (bands at 5 k-points) to 3.5 min (bands at 79 k-points) on 16 vCPUs, summing to 16 min.", "Gaussian-process model of a hybrid's correction to the bands, 3 runs: 3 s each on 4 vCPUs (AMD EPYC), summing to 9 s.", "HSE06+SOC single point with band energies, 2 runs (10 atoms, 8 k-points, light settings): 5.4 min (bands at 12 k-points) and 10 min (bands at 18 k-points) on 16 vCPUs (AMD EPYC).", "BoltzTraP2, band interpolation and Boltzmann transport, 3 runs (10 atoms, 16 bands): from 13 s (513 irreducible k-points) to 14 s (426 irreducible k-points) on 4 vCPUs (AMD EPYC), summing to 40 s.", "BoltzTraP2, band interpolation and search for valleys (10 atoms, 16 bands, 283 irreducible k-points): 2 s on 4 vCPUs (AMD EPYC).", "Together these used 8.8 vCPU-hours."]}}